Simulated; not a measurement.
{"formula": "Ba4AlNbO8", "space_group": "Cmmm", "property": "spin–orbit splittings at the band edges", "method": {"name": "r²SCAN with spin–orbit coupling", "program": "dft", "known_error": "In our tests on 11 semiconductors with no atom heavier than tellurium, r²SCAN's split-off energies were typically 5% under the measured ones (in Carrier and Wei, arXiv:cond-mat/0403409), while its gaps are usually too narrow, and its spin splittings have had only one test against measurement (Sakano et al., arXiv:1205.3005)."}, "notes": ["The bands, and so the gap, were made self-consistent with spin–orbit coupling, with no atom moved.", "The crystal has an inversion, which with time reversal keeps every level twofold, so no band's spins are split.", "Coordinates of k are in the reciprocal axes of the conventional cell.", "The remaining notes are on the crystal's structure and ground state.", "In a wide-gap oxide of Ti, V, Nb, Ta, Mo or W, the gap in r²SCAN is typically 0 to 15% below the measured edge of absorption, by our tests."], "values": {"r²SCAN_gap_without_the_coupling_eV": 3.12, "r²SCAN_gap_with_the_coupling_eV": 3.12, "valence_top_at": "zone-boundary point k = (0, 1, 0)", "conduction_bottom_at": "near k = (0.02, 0, 0.5)", "valence_spin_splitting_meV": 0, "valence_spin_splitting_coefficient_α_eV_Å": 0, "conduction_spin_splitting_meV": 0, "conduction_spin_splitting_coefficient_α_eV_Å": 0}, "structure": {"cell": {"a": 5.666, "b": 13.356, "c": 5.657}, "sites": [["Ba", "4i", 0, 0.3518, 0], ["Ba", "4j", 0, 0.1442, 0.5], ["Al", "2a", 0, 0, 0], ["Nb", "2c", 0.5, 0, 0.5], ["O", "4i", 0, 0.1443, 0], ["O", "4j", 0, 0.349, 0.5], ["O", "8o", 0.2504, 0, 0.2502]], "relaxed_in": "r²SCAN", "starting_structure": "a calculated one, made by putting other elements into a structure from the Materials Project or the Crystallography Open Database and relaxing it with the learned potential PET-OMat"}, "ground_state": {"method": "r²SCAN", "program": "dft", "energy_above_hull_meV_per_atom": 20, "magnetic_order": "none"}, "notes_on_the_results": {"notes": ["Without the coupling, neither edge is a threefold level that lies clear of the other bands, so no split-off energy is given.", "The remaining notes are on the crystal's structure and ground state.", "The crystal lies 20 meV per atom above another structure of this formula, one built by analogy with a form of Sr₄AlNbO₈, in space group P2_1/c."]}, "run_times": {"this_property": ["r²SCAN+SOC single point with band energies (14 atoms, 48 k-points, with a search for the band edges over many further k-points): 13 s on 16 vCPUs (AMD EPYC)."]}}